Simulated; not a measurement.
{"formula": "C6H3KN2O4", "space_group": "Cc", "property": "Seebeck coefficient against doping and temperature", "of": {"carriers": "holes"}, "method": {"name": "Boltzmann equation at a constant relaxation time, on HSE06's bands with spin–orbit coupling, as our own script fitted them to its levels and r²SCAN's", "program": "The DFT code and BoltzTraP2 26.3.1", "known_error": "In our only tests with gaps over 1 eV in r²SCAN, on three oxides and TiCoSb, whose gaps reach 2.2 eV, it fell short of all 14 measured coefficients, typically by a third. Our checks add no k-points between the lines that a note describes, so a value can occasionally be off by several times what they show, above all where many bands cross near an edge, as in a supercell."}, "notes": ["Each mass is that of one parabolic band with as many holes and the same conductivity or Seebeck coefficient.", "The values without an axis are for grains of all orientations side by side. In so low a symmetry the axes are the conductivity's principal ones, which are found anew at each doping and temperature.", "While one sign of carrier conducts, the coefficient depends on how the relaxation time changes with energy, and not on its length. The second set of values has scattering in proportion to the density of states, which in doped crystals missed measurements by more, nearly always falling short, and sometimes had the wrong sign.", "The highest power factor is sought among the dopings of 10¹⁷ to 10²¹ per cm³ that give the coefficient the carriers' own sign, and leave the Fermi level within 0.5 eV of the gap.", "Doping only moves the Fermi level in the static crystal's bands, which is crude at 10²¹ per cm³. Phonon drag and polarons are left out, and whether the crystal can be so doped or so heated isn't calculated.", "The remaining notes are on the crystal's structure and ground state.", "The gap in r²SCAN+rVV10 is typically 20 to 30% too narrow, by our tests."], "caution": "Some of these results are doubtful; see the notes after them.", "values": {"net_doping_per_cm3": [1e+18, 1e+19, 1e+20, 1e+21], "seebeck_coefficient_microvolt_per_K": {"300 K": [750, 551, 353, 155], "600 K": [790, 592, 393, 191], "900 K": [804, 605, 407, 204]}, "seebeck_coefficient_with_scattering_by_density_of_states_microvolt_per_K": {"300 K": [698, 500, 304, 121], "600 K": [776, 577, 379, 182], "900 K": [799, 601, 402, 202]}, "seebeck_coefficient_by_axis_microvolt_per_K": {"best conducting": {"300 K": [751, 552, 354, null], "600 K": [null, null, null, null], "900 K": [null, null, null, null]}, "second": {"300 K": [736, 538, 340, 143], "600 K": [778, 580, 381, 178], "900 K": [791, 593, 394, 190]}, "third": {"300 K": [null, null, null, null], "600 K": [null, null, null, null], "900 K": [null, null, null, null]}}, "conductivity_over_relaxation_time_1e18_per_ohm_m_s": {"300 K": [0.0032, 0.032, 0.32, null], "600 K": [null, null, null, null], "900 K": [null, null, null, null]}, "conductivity_over_relaxation_time_by_axis_1e18_per_ohm_m_s": {"best conducting": {"300 K": [0.0074, 0.074, 0.73, null], "600 K": [null, null, null, null], "900 K": [null, null, null, null]}, "second": {"300 K": [0.0017, 0.017, 0.17, 1.4], "600 K": [0.00086, 0.0086, 0.085, 0.75], "900 K": [0.00057, 0.0057, 0.057, 0.51]}, "third": {"300 K": [null, null, null, null], "600 K": [null, null, null, null], "900 K": [null, null, null, null]}}, "fermi_level_below_the_valence_band_top_eV": {"300 K": [-0.17, -0.12, -0.05, 0.01], "600 K": [-0.4, -0.28, -0.16, -0.04], "900 K": [-0.64, -0.46, -0.28, -0.09]}, "conductivity_mass_in_electron_masses": {"300 K": [8.7, 8.7, 8.9, null], "600 K": [null, null, null, null], "900 K": [null, null, null, null]}, "seebeck_mass_in_electron_masses": {"300 K": [7.3, 7.3, 7.2, 6.4], "600 K": [5.0, 5.0, 4.9, 4.4], "900 K": [3.7, 3.7, 3.7, 3.3]}, "highest_power_factor_over_relaxation_time_1e10_W_per_m_K2_s": {"300 K": null, "600 K": null, "900 K": null}, "doping_at_that_power_factor_per_cm3": {"300 K": null, "600 K": null, "900 K": null}, "seebeck_coefficient_at_that_power_factor_microvolt_per_K": {"300 K": null, "600 K": null, "900 K": null}, "gap_of_these_bands_eV": 3.87}, "structure": {"cell": {"a": 4.207, "b": 12.348, "c": 13.736, "beta": 91.99}, "sites": [["K", "4a", 0, -0.0004, 0], ["C", "4a", -0.0008, 0.4406, 0.7489], ["C", "4a", 0.0984, 0.2716, 0.1069], ["C", "4a", 0.1803, 0.2838, 0.8161], ["C", "4a", 0.3156, 0.216, 0.1814], ["C", "4a", 0.3964, 0.2276, 0.8904], ["C", "4a", 0.4977, 0.2753, 0.2488], ["O", "4a", 0.0656, 0.2064, 0.4429], ["O", "4a", 0.0902, 0.3714, 0.1021], ["O", "4a", 0.4045, 0.128, 0.8956], ["O", "4a", 0.4308, 0.2942, 0.5544], ["N", "4a", 0.1784, 0.3919, 0.8177], ["N", "4a", 0.3193, 0.1078, 0.1801], ["H", "4a", -0.0001, 0.4718, 0.2488], ["H", "4a", 0.244, 0.2497, 0.4975], ["H", "4a", 0.4973, 0.363, 0.2487]], "relaxed_in": "r²SCAN+rVV10", "starting_structure": "a measured one from the Crystallography Open Database"}, "ground_state": {"method": "r²SCAN+rVV10", "program": "dft", "energy_above_hull_meV_per_atom": 185, "magnetic_order": "none"}, "notes_on_the_results": {"notes": ["The holes are so heavy that they may hop rather than move in bands, which the calculation assumes.", "The bands are r²SCAN's, corrected by a fit to HSE06's own levels at 36 k-points. Near the edges the fit misses a point that is left out of it by about 6 meV, on average.", "The bands have a gap of 3.87 eV, against a gap of 2.66 eV in r²SCAN with spin–orbit coupling.", "The sums count the calculated bands' states within 1.2 eV of the band edges, with BoltzTraP2's limit on the Fermi function's argument (fd._FD_XMAX) set to 60. For the second set, our script finds the mean squared velocity at each energy in bins of 0.005 meV, on up to eight randomly shifted k-meshes.", "BoltzTraP2 interpolated the bands from 682 k-points that symmetry leaves distinct, and misses further points near the edges by about 1 meV. The crystal's lattice planes lie up to 13.7 Å apart, so each k-point near a band edge was put on a line of 16 across the zone, at right angles to those planes. As a check, the sums were repeated with lines of half as many, and with a Fourier series that is smoother from one line to the next, each time with other random shifts. That changes the given tables of Seebeck coefficients and conductivities by 5% or less, with a coefficient's size taken as at least 86 μV/K and at most 500. Any that it changes by over 5%, or doesn't give, is null, as is an axis's coefficient wherever its conductivity is. So is any mass or power factor that rests on one, or itself changes by over 10%, or whose best doping isn't settled."]}, "run_times": {"this_property": ["r²SCAN single point (32 atoms, 24 k-points): 18 s on 4 vCPUs (AMD EPYC).", "r²SCAN single point (32 atoms, 108 k-points): 16 s on 16 vCPUs (AMD EPYC).", "r²SCAN single point with band energies, 2 runs (32 atoms, 24 k-points): 13 s (bands at 30 k-points) and 18 s (bands at 64 k-points) on 16 vCPUs (AMD EPYC).", "r²SCAN+SOC single point with band energies, 5 runs (32 atoms, 24 k-points): from 20 s (bands at 7 k-points) to 95 s (bands at 107 k-points) on 16 vCPUs (AMD EPYC), summing to 3.5 min.", "Gaussian-process model of a hybrid's correction to the bands, 3 runs: 1 to 2 s each on 4 vCPUs (Intel Xeon), summing to 4 s.", "HSE06+SOC single point with band energies, 2 runs (32 atoms, 12 k-points, light settings): 4.5 min (bands at 12 k-points) and 6.7 min (bands at 18 k-points) on 16 vCPUs (AMD EPYC).", "r²SCAN+SOC single point with band energies, 6 runs (32 atoms, 24 k-points): from 2.8 min (bands at 93 k-points) to 4.8 min (bands at 94 k-points) on 16 vCPUs (Intel Xeon), summing to 20 min.", "BoltzTraP2, band interpolation and Boltzmann transport, 3 runs (32 atoms, 32 bands): from 45 s (343 irreducible k-points) to 53 s (682 irreducible k-points) on 4 vCPUs (AMD EPYC), summing to 2.5 min.", "Together these used 9.8 vCPU-hours."]}}